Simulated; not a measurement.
{"step": "HfH(cyclo[CCHCHCHCH])(NH)Cl* → HfH(cyclo[CCHCHCHCH])Cl* + NH*", "face": "HfN(100)", "about": "Part of a network of reactions for the thermal atomic layer deposition of HfN on itself. The slab was cut from the crystal at rev-vdW-DF2's lattice (a = 4.529 Å), and is 6.9 Å thick, with its lowest 50% of atoms held and Hf and N outermost. In rev-vdW-DF2 it had the lowest surface energy of 6 endings with the film's own formula, of 6 low-index faces that aren't polar, each in its smallest cell. In rev-vdW-DF2's tests of this slab with Cl, CO and an adatom, a finer k-mesh than the energies' moved an energy of adsorption by up to 0.02 eV (1.1%), a wider cell (where the site was the same) by 0.01 eV (0.6%), and more held layers by 0.07 eV (3.0%), where the percentages are of those energies' mean size. Its low work function can bring the program's warning of density in the vacuum, but 7.5 Å more vacuum moved the energies of NH₃, NH₂ and Br by at most 0.001 eV (0.1% of their binding). Vibrations are taken on a rigid slab, so by the reduced mass the stretch of a bond to one of its N, other than H's, can be a quarter or more too low.", "method": "Plane-wave PAW DFT in our DFT code. rev-vdW-DF2 made the structures and vibrations, from starts that learned potentials proposed, and r²SCAN+rVV10, optB88-vdW and RPBE are single points on those structures. optB88-vdW is close kin to rev-vdW-DF2, so their agreement shows little, and RPBE has no dispersion, so it binds large fragments too weakly. A star marks what is adsorbed. Each fragment is alone in its cell on a clean face, where a film that grows is crowded and rough. Energies are electronic, with no zero-point energy unless they say so. The slab is Hf40N40, with its lowest 40 atoms held, in a cell of 1.03 nm² by 25 Å, with a dipole correction. Its k-mesh is 2×2 shifted for structures and 3×3 for energies, which are extrapolated from a Gaussian smearing of 0.2 eV. Each energy had a search for lower electronic states. rev-vdW-DF2's also tested for a magnet, and the other methods have spin only where it found one. Wavenumbers are with the slab held still, so by the reduced mass the stretch of a bond to one of its atoms is too low, by up to about half where that atom is much the lighter. Reactants and products are each at their lowest found, and apart, from runs that aren't among those timed here. Atoms count as bonded within 1.22 times the sum of their covalent radii plus 0.1 Å, and hollows of different stacking aren't told apart.", "search": "The learned potential PET-MAD began 18 scans and 40 guesses with the bonds half made, and refined the lowest, which it also tried at 24 other places. Another learned potential climbed from 32 copies of the lowest tops. DFT tried 2 of the lowest paths, and a lower one may exist. Moves between sites and conformers are taken to be faster than the step. One calculator jumped between all these structures, which is the likely cause of any warning on its trajectory's energy.", "known_errors": ["Against 15 barriers of small molecules on Ru, Rh, Ir and NiAl, derived from measurements (three are those of functionals that match molecular beams, one of them RPBE), the mean absolute error was 0.41 eV (46% of the mean size) in rev-vdW-DF2, 0.50 (55%) in r²SCAN+rVV10, 0.35 (39%) in optB88-vdW and 0.16 (18%) in RPBE. On average rev-vdW-DF2 put the 7 from the gas 0.56 eV (77%) too low, the 5 splittings on the surface 0.29 eV (31%) too low and the 3 recombinations 0.28 eV (22%) too high. In rev-vdW-DF2, 29 differences between them of over 0.2 eV (0.87 on average) were 58% off, and 86% had the right sign. So rev-vdW-DF2 missed our pass mark (0.2 eV and 25%, with differences under 50% off and 85% right in sign). RPBE met it. Trends between faces are barely tested. No measured case had a halogen, a precursor or a large ligand, or was on Mo or a silicide.", "In all 26 whole reactions that were checked against tabulated enthalpies (of metal halides, carbonyls and RuO₄), all four methods put the way from the gaseous precursor to the film too far uphill, by a mean 1.6 to 1.9 eV a molecule (47% to 57% of the mean size). Their spread doesn't show this error, and how it's shared among the steps is unknown.", "A random 162 steps were searched again on PET-MAD alone, about three times as hard and from another seed. In rev-vdW-DF2 its top was over 0.1 eV lower (about 14% of a typical barrier) in 24, and that much higher in 11. Only 10 of the lower ones were converged saddles that lead to the products, and those were at most 0.5 eV lower.", "As a test of the program alone, VASP made r²SCAN+rVV10 single points on the same structures for 1099 steps of smaller fragments without spin. Its barriers differed from our DFT code's by a mean 0.004 eV (0.6% of their mean size), and by at most 0.03."], "outcome": "The top is a saddle that was converged on DFT's forces, with a negative curvature along its mode. DFT relaxations from its two sides gave the structures before and after it. Those could stop at 0.05 eV/Å, so either may be a shelf and no true minimum.", "top_above_the_reactants_eV": {"rev-vdW-DF2": 1.63, "r²SCAN+rVV10": 1.72, "optB88-vdW": 1.67, "RPBE": 1.38, "range": "0.34 eV, 21% of their mean size (0.09 eV without RPBE)"}, "reaction_energy_eV": {"rev-vdW-DF2": 1.32, "r²SCAN+rVV10": 1.31, "optB88-vdW": 1.32, "RPBE": 0.8, "range": "0.52 eV, 44% of their mean size (0.01 eV without RPBE)", "signs": "agree"}, "rates": {"about": "By transition-state theory, at kT/h over the highest in free energy of the top and the two sides, with no tunnelling, diffusion or count of equivalent paths. Where two fragments meet, a constant is per site, and is to be multiplied by both coverages. The adsorbate's atoms vibrate harmonically on a rigid slab, with imaginary modes and those under 50 cm⁻¹ raised to that, which understates the entropy of what is loosely bound.", "°C": [200, 300, 400], "forward": {"rev-vdW-DF2_zero_point_change_to_the_top_eV": 0.03, "rev-vdW-DF2_prefactor_over_the_top_at_300_°C_per_s": "1.7e+13", "log10_rate_constant_per_s": {"rev-vdW-DF2": [-4.4, -1.3, 0.8], "r²SCAN+rVV10": [-5.3, -2.1, 0.2], "optB88-vdW": [-4.8, -1.7, 0.6], "RPBE": [-1.8, 0.9, 2.7], "range": [3.5, 3.0, 2.5], "range_without_RPBE": [0.9, 0.8, 0.6]}}, "backward": {"rev-vdW-DF2_zero_point_change_to_the_top_eV": -0.03, "rev-vdW-DF2_prefactor_over_the_top_at_300_°C_per_s": "7.5e+12", "log10_rate_constant_per_s": {"rev-vdW-DF2": [9.8, 10.4, 10.8], "r²SCAN+rVV10": [8.8, 9.5, 10.1], "optB88-vdW": [9.5, 10.1, 10.5], "RPBE": [7.0, 8.0, 8.8], "range": [2.8, 2.4, 2.0], "range_without_RPBE": [1.0, 0.9, 0.7]}}}, "in_rev-vdW-DF2": {"apart": {"HfH(cyclo[CCHCHCHCH])(NH)Cl*": "Hf to 4 Hf and 1 N; C to 1 Hf; Cl to 1 Hf; H to 1 Hf; N to 1 Hf", "HfH(cyclo[CCHCHCHCH])Cl*": "Hf to 4 Hf and 1 N; C to 1 Hf; Cl to 1 Hf; H to 1 Hf", "NH*": "N to 1 Hf"}, "along_the_path": {"before": {"eV_against_the_top_on_the_structures_mesh": -1.62, "parting_Hf1–N13_Å": 2.07, "bonded": "Hf to 4 Hf and 1 N; C to 1 Hf; Cl to 1 Hf; H to 1 Hf; N to 1 Hf"}, "top": {"eV_against_the_top_on_the_structures_mesh": 0.0, "parting_Hf1–N13_Å": 3.32, "bonded": "Hf to 4 Hf and 1 N; C to 1 Hf; Cl to 1 Hf; H to 1 Hf; N to 2 Hf"}, "after": {"eV_against_the_top_on_the_structures_mesh": -0.27, "parting_Hf1–N13_Å": 3.83, "bonded": "Hf to 4 Hf and 1 N; C to 1 Hf; Cl to 1 Hf; H to 1 Hf; N to 2 Hf"}}, "at_the_top": {"bonds_to_the_slab_Å": {"Hf1–N(s)": [2.17], "Hf1–Hf(s)": [3.15, 3.2, 3.21, 3.23], "C2–Hf(s)": [2.29], "Cl11–Hf(s)": [2.66], "H12–Hf(s)": [2.03], "N13–Hf(s)": [2.01, 2.5]}, "own_bonds_Å": {"Hf1–C2": 2.36, "Hf1–C3": 2.38, "C2–C3": 1.45, "Hf1–C5": 2.5, "C3–C5": 1.43, "Hf1–C7": 2.54, "C5–C7": 1.42, "Hf1–C9": 2.45, "C2–C9": 1.44, "C7–C9": 1.42, "Hf1–Cl11": 2.49, "Hf1–H12": 1.93}, "bader_charge_e": -1.69, "bader_charges_e": {"Hf1": 1.82, "C2": -0.57, "C3": -0.22, "C5": -0.18, "C7": -0.16, "C9": -0.16, "Cl11": -0.72, "N13": -1.4}, "work_function_eV": {"clean": 2.87, "with_it": 3.41}, "d_band_centre_of_the_bonded_atoms_when_clean_eV": 1.44, "largest_move_of_a_slab_atom_Å": 0.34, "wavenumbers_cm-1": "259i 76i 59 74 92 105 143 144 170 185 251 262 279 320 381 572 592 624 645 666 775 788 834 840 843 874 1006 1013 1040 1098 1103 1147 1262 1319 1370 1399 1454 3100 3103 3115 3129 3442", "structure_Å": "Hf1 0.00 0.00 2.22; C2 -2.03 1.19 2.37; C3 -1.02 2.00 3.01; H4 -0.63 2.94 2.62; C5 -0.57 1.39 4.22; H6 0.18 1.77 4.91; C7 -1.32 0.19 4.38; H8 -1.22 -0.52 5.21; C9 -2.21 0.08 3.28; H10 -2.87 -0.76 3.10; Cl11 2.20 -1.11 2.58; H12 -0.83 -1.72 1.96; N13 2.15 2.49 1.79; H14 2.47 2.40 2.76; Hf(s) -2.15 1.10 0.08; Hf(s) 1.02 2.16 0.17; Hf(s) 2.00 -1.00 -0.07; Hf(s) -1.11 -1.99 -0.03; N(s) -0.04 0.09 0.05; Hf(s) 3.87 3.06 0.07"}}, "run_times": ["a search for a fragment's poses with the learned potential PET-MAD (94 atoms): 929 s on 16 vCPUs (Intel Xeon).", "a search for a step's saddles with the learned potential PET-MAD (94 atoms): 594 s on 16 vCPUs (AMD EPYC).", "rev-vdW-DF2 search for a saddle and its ends in our DFT code, with the learned potential PET-MAD choosing the steps (94 atoms): 977 s on 16 vCPUs (AMD EPYC).", "rev-vdW-DF2 relaxation of a slab in our DFT code (80 atoms): 41 s on 16 vCPUs (AMD EPYC).", "rev-vdW-DF2 single point on a slab in our DFT code, with a search for lower electronic states, 3 runs (80 to 94 atoms): 50 to 641 s each on 16 vCPUs (AMD EPYC, Intel Xeon).", "r²SCAN+rVV10 single point on a slab in our DFT code, with a search for lower electronic states, 2 runs (80 to 94 atoms): 185 to 619 s each on 16 vCPUs (AMD EPYC, Intel Xeon).", "optB88-vdW single point on a slab in our DFT code, with a search for lower electronic states, 2 runs (80 to 94 atoms): 68 to 127 s each on 16 vCPUs (AMD EPYC, Intel Xeon).", "RPBE single point on a slab in our DFT code, with a search for lower electronic states, 2 runs (80 to 94 atoms): 60 to 212 s each on 16 vCPUs (AMD EPYC, Intel Xeon).", "searches for saddles and their ends with a learned potential, and not DFT (94 atoms): 13 s on one shared H100.", "rev-vdW-DF2 force constants of an adsorbate by finite differences in our DFT code, 3 runs (94 atoms): 548 to 1,181 s each on 16 vCPUs (AMD EPYC, Intel Xeon)."]}